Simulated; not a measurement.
{"formula": "TaCoRu", "space_group": "P6_3/mmc", "property": "Bader charges", "method": {"name": "r²SCAN, with Bader's analysis of the density", "program": "our DFT code", "known_error": "In our tests on over 100 crystals, our DFT code's and VASP's mean charges of an element differed by 0.01 e in the median, and by about 0.3 e at most, in perchlorates, where our DFT code's match a calculation with all the electrons."}, "notes": ["A Bader charge is not an oxidation state: in a salt it's usually smaller, and in an alloy it also counts how the atoms share the space.", "Our own script averages the atoms' charges, and gives any maximum of the density on a bond between two like atoms of a non-metal or metalloid to those atoms.", "Electrons between the atoms, as in an electride, count as an atom's unless the density has a maximum there.", "The values leave out spin–orbit coupling.", "The remaining notes are on the crystal's structure and ground state.", "r²SCAN puts the magnetic metals Cr, Fe and Co too low in energy beside many of their compounds, so one that has been made can seem unstable, most of all where that element is among its competing phases."], "caution": "The crystal's structure or ground state is in some doubt; see the notes after the results.", "structure": {"cell": {"a": 4.226, "c": 5.279}, "sites": [["Ta", "2c", "1/3", "2/3", 0.25], ["Co", "2d", "1/3", "2/3", 0.75], ["Ru", "2a", 0, 0, 0]], "relaxed_in": "r²SCAN", "starting_structure": "a calculated one from the Alexandria database"}, "values": {"mean_charges_e": {"Ta": 1.34, "Co": -0.62, "Ru": -0.72}, "mean_basin_volumes_Å3": {"Ta": 12.5, "Co": 12.2, "Ru": 16.1}}, "ground_state": {"method": "r²SCAN", "program": "our DFT code", "energy_above_hull_meV_per_atom": 55, "magnetic_order": "antiferromagnetic", "kind_of_order_is_decided_in_this_method": false}, "notes_on_the_results": {"notes": ["The remaining notes are on the crystal's structure and ground state.", "The magnetic order is undecided, since the lowest states are too close to rank with confidence. DFT often gives a metal weak moments that the real one lacks, so this one's may not be real."]}, "run_times": {"this_property": ["Our DFT code, r²SCAN single point with Bader charges (6 atoms, 1,440 k-points, spin-polarised): 2.2 min on 4 vCPUs (AMD EPYC)."]}}